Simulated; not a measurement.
{"material": "amorphous SiO₂/largely crystalline HfO₂ with an oxide layer of 75% Ti and 25% Mg", "family": "dipole layers between amorphous silica and largely crystalline hafnia", "design": {"dopant": "Mg", "codopant": "Ti", "share": 75}, "added_cations_1e14_per_cm2": {"Mg": 1.81, "Ti": 5.44}, "method": "Learned potentials made this structure. NEP89 quenched the two films, and PET-MAD relaxed them, and then, with every mass set to 25 u, melted the middle of the stack at 5000 K, held it at 3200 K for 4.5 ps, cooled it to 1400 K in 9 ps and then to 100 K, and relaxed it. r²SCAN at 500 eV (PAW, Γ point, dipole correction) then relaxed it for up to 12 steps, towards 0.12 eV/Å. Atoms tagged 0 stayed where the potentials put them, and those tagged 2 moved as one body. The undoped stacks' and crystalline oxides' values were calculated beforehand in the DFT code, with the same PAW files. A threshold shift is the vacuum step of a blank, which is the same stack with a layer of HfO₂, less this stack's.", "check_against_measurements": "This method missed its check: for six elements, differences between mean shifts were 0.32 V off, where 0.25 was allowed and predicting no change gives 0.44. That supports a large change's direction, and not its size. The other quantities are unchecked. Measured with Ti alone, in other stacks: about +0.25 V for 1 nm of its oxide (Maeng et al., Applied Physics Letters 96, 082905, 2010).", "limits": "There is no silicon channel, gate metal or fixed charge, and the layer was put at the interface by hand. The potentials have no explicit long-range electrostatics. PET-MAD's energies favour large dipoles more than r²SCAN's do, so it probably exaggerates differences between layers. The slab's free faces can set its gap. The melt's height is fixed by an assumed volume for each oxide, which the added thickness mostly repeats.", "note": "This is one small glass. Its step scatters from glass to glass by 0.6 to 1.2 V, depending on the layer, so only the mean of many is a prediction. A state's shares are as the DFT code divides it among the atoms, and another division would give other shares.", "zero_of_the_shifts": "The blank only adds HfO₂ to HfO₂, which should shift nothing, yet its vacuum step lies 0.26 ± 0.05 V from that of the stack with no layer, for an unknown cause. So the zero of these shifts is unsure by about that much, and those from the blank were mostly more negative than the measured ones. This layer's mean shift is negative from the blank and positive from the stack with no layer, so the calculation doesn't show which way it moves a threshold.", "threshold_shift_of_all_cells_V": {"mean": -0.209, "standard_error": 0.064, "cells": 125, "mean_from_the_stack_with_no_layer": 0.057}, "left_out_of_the_mean_because": "the gap was under 0.2 eV", "r2SCAN": {"vacuum_step_hafnia_less_silica_eV": -3.416, "slab_gap_eV": 0.028, "highest_filled_state_shares": {"O": 0.95, "Si": 0.04, "Hf": 0.0, "Ti": 0.0, "Mg": 0.0}, "lowest_empty_state_shares": {"O": 0.19, "Si": 0.0, "Hf": 0.02, "Ti": 0.78, "Mg": 0.0}, "threshold_shift_V": 2.361, "largest_force_left_eV_per_angstrom": 0.105, "dopants": {"Mg": {"effective_coordination_number": 4.24, "oxygen_bond_angstrom": 1.998, "share_of_its_oxygens_on_Si": 0.44, "share_of_its_oxygens_on_Hf": 0.22}, "Ti": {"effective_coordination_number": 4.01, "oxygen_bond_angstrom": 1.852, "share_of_its_oxygens_on_Si": 0.23, "share_of_its_oxygens_on_Hf": 0.64}}, "Si_O_Si_bridges": 45, "oxygens_on_one_Si": 7, "O_O_bonds": 0}, "structure_from_the_learned_potentials": {"cell_angstrom": [10.5, 10.5, 29.0], "elements": "O Si O O O Si Si Si Si O O Si O O Si O O Si O O O Si O O O O O Si Si Si O O O O O Si O Si O Si O O O Si Si O O O Si Si O O Si O Si O O O O O O Si O O Si O O O O O O Si Hf O O Hf O Hf O Hf O O Hf O Hf O O O O O Hf Hf Hf O O Hf O O O Hf O Hf O Hf O O O O Hf Hf Hf Hf O Hf O O O Hf O O O O O Hf O Hf O O O O Hf O O O O Hf O O O O O Hf O O O O O O O Ti O Ti O Mg O Ti O Ti O O O O Ti O Mg Ti", "tags": "0001011010000111101011011110001101000101110000011001111010000110010101112222112111222211111122212211222211112211122221122121221111122111212222111111111111111111111111", "positions_angstrom": [[9.705, 2.914, 5.416], [5.353, 4.503, 6.827], [2.316, 9.972, 5.941], [6.343, 3.289, 10.397], [0.91, 6.389, 7.756], [9.511, 6.776, 12.651], [5.211, 0.056, 11.914], [0.956, 6.766, 6.157], [1.953, 6.979, 11.874], [6.154, 0.969, 8.022], [7.594, 1.298, 5.854], [10.492, 2.656, 8.566], [0.578, 3.699, 7.471], [5.507, 7.024, 12.981], [5.004, 2.614, 10.897], [1.504, 7.098, 10.291], [2.223, 10.071, 10.252], [9.18, 1.547, 6.192], [5.405, 10.178, 10.338], [6.654, 5.392, 6.447], [1.25, 3.665, 11.722], [2.406, 9.825, 11.838], [1.204, 1.643, 8.944], [1.009, 10.186, 12.562], [4.485, 6.363, 17.568], [5.656, 1.638, 12.092], [6.511, 4.566, 12.986], [7.882, 5.614, 7.453], [3.874, 9.891, 6.477], [2.011, 6.292, 8.942], [9.756, 5.42, 11.696], [6.148, 5.834, 10.638], [5.508, 2.968, 6.31], [2.934, 5.716, 11.991], [10.183, 0.298, 5.843], [0.75, 9.684, 6.406], [4.953, 0.424, 5.774], [6.543, 5.956, 12.238], [9.308, 1.839, 7.791], [2.584, 4.385, 11.149], [10.151, 10.4, 10.357], [3.852, 3.481, 11.551], [0.666, 5.363, 5.334], [6.073, 1.426, 6.457], [3.725, 6.947, 6.64], [9.153, 5.271, 6.608], [5.13, 4.514, 8.448], [2.336, 4.796, 9.587], [10.175, 3.917, 11.372], [10.303, 4.247, 6.149], [4.221, 5.457, 6.182], [9.939, 3.43, 9.861], [0.958, 0.078, 9.366], [9.808, 8.211, 11.861], [6.345, 4.662, 9.542], [3.804, 10.355, 8.041], [9.004, 0.012, 12.838], [2.442, 7.147, 5.704], [4.506, 8.368, 6.402], [0.769, 9.697, 8.039], [0.193, 8.203, 5.94], [5.824, 8.288, 13.882], [9.81, 6.153, 16.797], [7.91, 7.113, 8.103], [4.909, 0.551, 8.991], [2.802, 8.308, 12.196], [7.689, 4.542, 8.674], [4.257, 1.832, 9.71], [3.37, 6.848, 8.236], [3.663, 0.171, 12.359], [7.883, 6.829, 12.403], [10.073, 9.773, 11.859], [0.849, 6.549, 23.227], [0.841, 2.547, 21.659], [0.849, 5.072, 21.843], [4.347, 1.295, 23.24], [9.568, 3.347, 19.886], [2.211, 10.494, 18.3], [2.599, 5.398, 23.66], [1.024, 2.592, 19.524], [0.777, 8.884, 18.016], [7.974, 0.652, 18.682], [6.096, 3.958, 22.133], [6.099, 0.147, 23.666], [0.845, 1.292, 23.239], [7.845, 10.325, 21.845], [4.33, 1.047, 17.981], [6.293, 0.366, 16.474], [2.615, 8.989, 19.942], [1.84, 1.936, 17.49], [6.019, 5.032, 18.007], [4.224, 2.478, 19.584], [7.847, 6.548, 23.23], [4.344, 7.796, 21.652], [0.847, 10.327, 21.838], [0.696, 2.912, 16.243], [2.596, 2.589, 23.614], [7.842, 2.548, 21.654], [8.102, 8.131, 17.795], [9.452, 9.86, 18.167], [6.1, 7.838, 23.607], [7.846, 1.296, 23.238], [4.348, 10.323, 21.851], [2.597, 3.956, 22.138], [1.027, 4.327, 18.255], [2.644, 9.8, 16.419], [4.501, 8.912, 17.978], [9.464, 3.324, 17.112], [6.097, 9.21, 22.135], [9.596, 9.213, 22.124], [6.016, 10.338, 18.556], [2.71, 5.285, 17.412], [4.255, 3.755, 17.719], [4.348, 6.543, 23.235], [2.591, 7.841, 23.605], [9.589, 2.592, 23.616], [7.843, 7.798, 21.645], [0.924, 7.659, 19.584], [2.518, 6.503, 19.132], [9.598, 5.403, 23.657], [4.346, 5.072, 21.844], [5.952, 1.299, 19.897], [9.597, 7.843, 23.595], [4.356, 7.569, 19.47], [4.344, 2.544, 21.654], [2.596, 9.209, 22.13], [4.95, 2.61, 15.091], [2.682, 3.757, 20.058], [9.477, 8.828, 19.979], [6.11, 8.937, 19.984], [8.014, 7.164, 19.617], [9.598, 0.148, 23.655], [6.097, 5.396, 23.658], [2.292, 6.95, 16.239], [0.257, 0.727, 18.896], [7.635, 2.564, 19.449], [2.592, 0.146, 23.658], [6.048, 6.448, 19.554], [7.846, 5.075, 21.842], [0.849, 7.797, 21.641], [6.094, 2.589, 23.609], [9.595, 3.96, 22.139], [5.987, 3.796, 19.938], [7.942, 5.132, 18.761], [0.838, 6.746, 13.055], [7.018, 5.859, 16.33], [9.357, 6.73, 14.391], [6.027, 9.691, 13.019], [9.291, 2.928, 12.326], [9.683, 4.874, 18.115], [9.917, 6.307, 19.563], [9.301, 1.668, 13.558], [7.654, 1.616, 14.423], [0.78, 6.278, 15.04], [6.699, 3.007, 17.567], [5.278, 2.162, 16.678], [4.594, 8.457, 14.911], [3.562, 8.318, 16.354], [8.99, 10.19, 16.147], [2.623, 1.239, 19.892], [7.176, 8.451, 14.882], [1.68, 4.538, 15.727], [8.28, 6.994, 15.968], [0.175, 1.888, 14.664], [6.222, 2.875, 13.645], [7.533, 10.378, 15.217]]}, "structure_after_r2SCAN": {"cell_angstrom": [10.5, 10.5, 29.0], "elements": "O Si O O O Si Si Si Si O O Si O O Si O O Si O O O Si O O O O O Si Si Si O O O O O Si O Si O Si O O O Si Si O O O Si Si O O Si O Si O O O O O O Si O O Si O O O O O O Si Hf O O Hf O Hf O Hf O O Hf O Hf O O O O O Hf Hf Hf O O Hf O O O Hf O Hf O Hf O O O O Hf Hf Hf Hf O Hf O O O Hf O O O O O Hf O Hf O O O O Hf O O O O Hf O O O O O Hf O O O O O O O Ti O Ti O Mg O Ti O Ti O O O O Ti O Mg Ti", "tags": "0001011010000111101011011110001101000101110000011001111010000110010101112222112111222211111122212211222211112211122221122121221111122111212222111111111111111111111111", "positions_angstrom": [[9.705, 2.914, 5.416], [5.353, 4.503, 6.827], [2.316, 9.972, 5.941], [6.298, 3.371, 10.446], [0.91, 6.389, 7.756], [9.402, 6.871, 12.483], [5.115, 0.15, 11.9], [0.956, 6.766, 6.157], [1.89, 7.022, 11.848], [6.154, 0.969, 8.022], [7.594, 1.298, 5.854], [10.492, 2.656, 8.566], [0.578, 3.699, 7.471], [5.381, 7.156, 12.782], [4.933, 2.679, 10.838], [1.504, 7.132, 10.264], [2.158, 10.075, 10.272], [9.18, 1.547, 6.192], [5.346, 10.2, 10.359], [6.654, 5.392, 6.447], [1.148, 3.799, 11.77], [2.302, 9.883, 11.862], [1.204, 1.643, 8.944], [0.889, 10.289, 12.541], [4.274, 6.433, 17.341], [5.562, 1.715, 12.054], [6.568, 4.799, 12.972], [7.882, 5.614, 7.453], [3.874, 9.891, 6.477], [2.011, 6.292, 8.942], [9.578, 5.497, 11.555], [6.087, 5.907, 10.549], [5.508, 2.968, 6.31], [2.896, 5.777, 12.006], [10.183, 0.298, 5.843], [0.75, 9.684, 6.406], [4.953, 0.424, 5.774], [6.495, 6.121, 12.112], [9.308, 1.839, 7.791], [2.518, 4.444, 11.178], [10.085, 10.508, 10.304], [3.77, 3.505, 11.532], [0.666, 5.363, 5.334], [6.073, 1.426, 6.457], [3.725, 6.947, 6.64], [9.153, 5.271, 6.608], [5.13, 4.514, 8.448], [2.296, 4.807, 9.607], [10.091, 4.007, 11.319], [10.303, 4.247, 6.149], [4.221, 5.457, 6.182], [9.933, 3.452, 9.835], [0.926, 0.091, 9.347], [9.811, 8.29, 11.732], [6.34, 4.701, 9.514], [3.804, 10.355, 8.041], [8.847, 0.04, 12.742], [2.442, 7.147, 5.704], [4.506, 8.368, 6.402], [0.769, 9.697, 8.039], [0.193, 8.203, 5.94], [5.669, 8.354, 13.761], [9.641, 6.235, 16.59], [7.91, 7.113, 8.103], [4.909, 0.551, 8.991], [2.66, 8.369, 12.267], [7.689, 4.542, 8.674], [4.238, 1.858, 9.66], [3.37, 6.848, 8.236], [3.576, 0.217, 12.377], [7.787, 7.07, 12.211], [9.982, 9.855, 11.783], [0.601, 6.607, 22.927], [0.592, 2.605, 21.359], [0.601, 5.13, 21.543], [4.099, 1.353, 22.939], [9.33, 3.383, 19.593], [1.986, 10.557, 18.022], [2.35, 5.456, 23.359], [0.787, 2.643, 19.224], [0.547, 8.942, 17.723], [7.741, 0.7, 18.406], [5.848, 4.016, 21.833], [5.851, 0.205, 23.365], [0.597, 1.35, 22.939], [7.597, 10.383, 21.545], [4.102, 1.121, 17.678], [6.089, 0.444, 16.178], [2.35, 9.052, 19.674], [1.633, 2.03, 17.255], [5.805, 5.091, 17.736], [3.989, 2.544, 19.264], [7.599, 6.606, 22.93], [4.095, 7.854, 21.351], [0.599, 10.385, 21.537], [0.54, 3.018, 15.982], [2.348, 2.647, 23.313], [7.594, 2.606, 21.353], [7.89, 8.172, 17.542], [9.221, 9.916, 17.862], [5.851, 7.896, 23.307], [7.598, 1.354, 22.937], [4.1, 10.381, 21.55], [2.349, 4.014, 21.837], [0.805, 4.394, 17.981], [2.362, 9.949, 16.091], [4.163, 9.021, 17.71], [9.272, 3.407, 16.785], [5.848, 9.268, 21.835], [9.348, 9.271, 21.823], [5.765, 10.414, 18.242], [2.513, 5.352, 17.177], [4.041, 3.833, 17.451], [4.099, 6.601, 22.934], [2.342, 7.899, 23.304], [9.341, 2.65, 23.315], [7.594, 7.856, 21.344], [0.685, 7.718, 19.286], [2.291, 6.561, 18.9], [9.35, 5.461, 23.357], [4.098, 5.13, 21.544], [5.712, 1.356, 19.601], [9.349, 7.901, 23.294], [4.134, 7.626, 19.18], [4.095, 2.602, 21.354], [2.347, 9.267, 21.829], [4.8, 2.764, 14.803], [2.447, 3.816, 19.761], [9.25, 8.884, 19.696], [5.822, 9.016, 19.682], [7.804, 7.199, 19.339], [9.35, 0.206, 23.355], [5.849, 5.454, 23.358], [2.051, 7.051, 16.07], [0.03, 0.785, 18.585], [7.396, 2.604, 19.148], [2.344, 0.204, 23.358], [5.834, 6.514, 19.287], [7.598, 5.133, 21.542], [0.601, 7.855, 21.34], [5.846, 2.647, 23.308], [9.347, 4.018, 21.838], [5.748, 3.852, 19.66], [7.72, 5.173, 18.511], [0.705, 6.737, 12.939], [6.819, 5.882, 16.097], [9.194, 6.803, 14.21], [5.963, 9.824, 13.03], [9.166, 3.03, 12.246], [9.457, 4.922, 17.833], [9.694, 6.351, 19.32], [9.172, 1.724, 13.42], [7.532, 1.751, 14.269], [0.573, 6.363, 14.888], [6.494, 3.06, 17.303], [5.11, 2.2, 16.353], [4.396, 8.525, 14.72], [3.262, 8.456, 16.084], [8.796, 10.203, 15.872], [2.397, 1.295, 19.615], [6.986, 8.439, 14.77], [1.535, 4.634, 15.476], [8.065, 7.05, 15.744], [0.084, 1.886, 14.48], [6.196, 3.068, 13.473], [7.359, 10.443, 14.888]]}, "run_times": ["melt and quench of 2 cells with the learned potential PET-MAD, 64 runs (166 atoms): 2,293 to 5,733 s each on 4 vCPUs (AMD EPYC, Intel Xeon).", "r²SCAN relaxation, 127 runs (166 atoms): 90 to 1,188 s each on 16 vCPUs (AMD EPYC, Intel Xeon).", "HSE06 single point, 4 runs (166 atoms): 429 to 590 s each on 16 vCPUs (AMD EPYC)."]}